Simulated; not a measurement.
{"formula": "La2Ni3Ga5", "space_group": "Ibam", "property": "electric field gradients and quadrupole couplings", "method": {"name": "r²SCAN", "program": "our DFT code", "known_error": "In our tests on 74 crystals, none a known magnet or with a U, 83 quadrupole couplings lay typically 10% from the measured ones, but small ones can be far off, and in four salts with nearly degenerate d orbitals Fe's Mössbauer splittings were mostly 1.6 to 3 times too large."}, "notes": ["The gradients are for atoms at rest. Vzz is the tensor's principal value of largest size. A coupling is the size of eQVzz/h, for the isotope's tabulated quadrupole moment Q (Stone, IAEA, INDC(NDS)-0833, 2021). A site's number counts its element's sites in the structure's order.", "The gradients are those of the magnetic state, whose order, uneven filling of the orbitals or slight distortion can give a site a gradient or an asymmetry that the structure's symmetry forbids. Where it makes a site's atoms differ, the largest is given. An NQR line leaves out the hyperfine field of that order, which would split it."], "caution": "Some of these results are doubtful; see the notes after them.", "structure": {"cell": {"a": 10.138, "b": 12.408, "c": 5.662}, "sites": [["La", "8j", 0.2249, 0.3642, 0], ["Ni", "4a", 0, 0, 0.25], ["Ni", "8j", 0.1017, 0.6389, 0], ["Ga", "4b", 0.5, 0, 0.25], ["Ga", "8g", 0, 0.2189, 0.25], ["Ga", "8j", 0.1563, 0.0961, 0]], "relaxed_in": "r²SCAN", "starting_structure": "a calculated one from the Alexandria database"}, "values": {"sites": {"La": {"Vzz_1e21_V_per_m2": -2.17, "asymmetry": 0.11, "isotope": "139La", "quadrupole_coupling_size_MHz": 10.8, "highest_NQR_line_MHz": 2.32}, "Ni1": {"Vzz_1e21_V_per_m2": -2.55, "asymmetry": 0.14, "isotope": "61Ni", "quadrupole_coupling_size_MHz": 9.98, "highest_NQR_line_MHz": 5.0}, "Ni2": {"Vzz_1e21_V_per_m2": 2.98, "asymmetry": 0.99, "isotope": "61Ni", "quadrupole_coupling_size_MHz": 11.7, "highest_NQR_line_MHz": 6.73}, "Ga1": {"Vzz_1e21_V_per_m2": -6.56, "asymmetry": 0.28, "Vzz_axis": "along b", "isotope": "69Ga", "quadrupole_coupling_size_MHz": 27.1, "highest_NQR_line_MHz": 13.7}, "Ga2": {"Vzz_1e21_V_per_m2": 3.96, "asymmetry": 0.12, "Vzz_axis": "at 59° to its shortest bond (to Ni)", "isotope": "69Ga", "quadrupole_coupling_size_MHz": 16.4, "highest_NQR_line_MHz": 8.2}, "Ga3": {"Vzz_1e21_V_per_m2": -5.09, "asymmetry": 0.61, "Vzz_axis": "at 36° to its shortest bond (to Ni)", "isotope": "69Ga", "quadrupole_coupling_size_MHz": 21.0, "highest_NQR_line_MHz": 11.2}}}, "ground_state": {"method": "r²SCAN", "program": "our DFT code", "energy_above_hull_meV_per_atom": 18, "magnetic_order": "ferromagnetic", "kind_of_order_is_decided_in_this_method": false}, "notes_on_the_results": {"notes": ["By Löwdin's projections, Ga1's p orbital along the axis of Vzz holds 0.87 electrons, and the two across it 0.72 each on average; Ga2's p orbital along the axis of Vzz holds 0.68 electrons, and the two across it 0.80 each on average; Ga3's p orbital along the axis of Vzz holds 0.87 electrons, and the two across it 0.75 each on average. These counts move charge from anions to cations, so they compare only between sites with like neighbours, and to about 0.03 electron. In our tests an imbalance of under 0.2 electron followed the gradient poorly.", "The gradient at Ni1 and Ni2 is less sure than the known error says. In our repeats of gradients over 0.3 × 10²¹ V/m² that passed our other checks, our DFT code's and VASP's sizes differed by over a quarter at 17 of 48 sites of Ni and 12 of 44 of Ir, against 4% of all others.", "At La, Ni1 and Ni2, a coarser mesh of k-points may change the gradient by up to a quarter, or by 0.04 × 10²¹ V/m² where it is small.", "Where the asymmetry is near 1, Vzz's sign and axis say little.", "The remaining notes are on the crystal's structure and ground state.", "The magnetic order is undecided, since the lowest states are too close to rank with confidence. DFT often gives a metal weak moments that the real one lacks, so this one's may not be real."]}, "run_times": {"this_property": ["Our DFT code, r²SCAN single point with electric field gradients, 2 runs (20 atoms, spin-polarised): 1.8 min (288 k-points) and 4.3 min (540 k-points) on 16 vCPUs (Intel Xeon).", "Our DFT code, r²SCAN single point (20 atoms, 320 k-points, spin-polarised): 82 s on 16 vCPUs (AMD EPYC).", "Together these used 2.0 vCPU-hours."]}}